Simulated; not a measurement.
{"kind": "a ferroelectric domain wall in a random alloy", "material": "Zn₀.₉₁₇Mg₀.₀₈₃O", "phase": "wurtzite (P6₃mc), whose non-polar parent has flat hexagonal layers. That phase is assumed, and needn't be the stable one, nor switch in practice", "condition": "on its own relaxed lattice", "wall": "180° wall on (10-10), the zigzag inversion boundary IDB*", "method": "Plane-wave PAW DFT at 0 K, with no applied field and no zero-point energy, in the DFT code, whose builds are named with the runs below. The main method is r²SCAN+rVV10, on whose forces the structures were relaxed. The periodic cell has 216 sites and two walls, and is 25 Å long. It holds one random arrangement (number 2), with the guests spread evenly over the planes, and its lattice is the single domain's, relaxed in the host's shape. The wall's energy is the mean of four walls, from two cells in which the domains have changed places, so that the alloy's local preference for either domain cancels. One wall was then put at four places, 2.8 Å apart, which climbing elastic bands join, with the wall held flat, so that all the rows of atoms in one plane reverse together. A wall that moves row by row meets lower barriers. The learned potential PET-MAD proposed starts and steps. It relaxed 6 shaken copies of each single domain, 11 of each place of the wall and several starting paths for each band, and DFT tried the lowest. A copy of a single domain in which a row had reversed wasn't counted, though in a rich alloy one can be lower. The values in r²SCAN, PBEsol, LDA and HSE06 are single points on the main method's structures, stretched as each one's lattice of the pure host is, which tend to agree better than separate relaxations would. In a rich alloy the pure host's stretch leaves the other methods under stress. The DFT code's energies are on a shifted 2×2×1 k-mesh, at a cutoff of 540 eV (510 in HSE06). Its search for lower electronic states was on for each of those points, which were closed shells, without spin.", "numerical_checks": "One arrangement in a small cell is only a sample. Along one series of AlScN the wall's energy strayed from a smooth trend by up to about 20%. Barriers hold only for the cell that is named, since in AlN eight lone defects' effects on one changed by 100% of their mean size, on average, in a cell of twice the area.", "series": ["The 180° wall on (10-10), the zigzag inversion boundary IDB*, in ZnO alloyed with Mg, in arrangement 2, changing the share of its Zn that is replaced", "The 180° wall on (10-10), the zigzag inversion boundary IDB*, in ZnO with about 8% of its Zn replaced, in arrangement 2, changing the guests"], "lab_check": "No measured barrier or binding energy was found, nor any directly measured wall energy, so those are unchecked. The main method met five of six marks on walls' structure and gap, which were set beforehand. At GaN's (10-10) wall one domain's Ga layers lie 7.5 pm along c from the other's N layers, against a measured 8 ± 1 (7% less), and the wall expands by 4.7 pm, against 0 ± 4, which is the miss (1.7% of the planes' spacing; Labat et al., doi:10.1021/acsnano.5b03857). That plane is lower than (11-20), as is seen. The gap there is unchanged within 0.4%, where luminescence suggests a fall of 0.55% (arXiv:1607.04036). That met its mark only barely, so small changes of a gap shouldn't be trusted. In GaN with 31% Sc, the steps between facing columns are 2% larger for the metals, and 15% smaller for N, than those imaged in a film that its authors modelled at that share (arXiv:2312.08645).", "wall_energy_mJ_per_m2": {"r²SCAN+rVV10": 182, "r²SCAN": 165, "PBEsol": 160, "LDA": 184, "HSE06": 144}, "mean_barrier_of_the_three_steps_in_both_directions_mJ_per_m2": {"r²SCAN+rVV10": 235, "r²SCAN": 230, "PBEsol": 229, "LDA": 255, "HSE06": 228}, "agreement": "The methods agree on the sign of the wall's energy, and span 22% of the largest value. The methods agree on the sign of the mean barrier to one step of the wall, and span 11% of the largest value.", "frame": "The wall lies in the xy plane, with the domain A above it and B below, and a step moves it upwards, so that B grows. From the non-polar parent, A's cations are shifted against its anions towards +x, and B's towards −x, and at a 90° wall both towards +z as well. A row is a line of atoms along x.", "steps": [{"band": 1, "cations_in_the_rows_that_reverse": {"Zn": 11, "Mg": 1}, "barrier_upwards_and_downwards_eV": {"r²SCAN+rVV10": [1.49, 1.464], "r²SCAN": [1.468, 1.442], "PBEsol": [1.447, 1.433], "LDA": [1.572, 1.569], "HSE06": [1.458, 1.439]}}, {"band": 2, "cations_in_the_rows_that_reverse": {"Zn": 11, "Mg": 1}, "barrier_upwards_and_downwards_eV": {"r²SCAN+rVV10": [1.455, 1.469], "r²SCAN": [1.435, 1.449], "PBEsol": [1.425, 1.434], "LDA": [1.56, 1.563], "HSE06": [1.435, 1.445]}}, {"band": 3, "cations_in_the_rows_that_reverse": {"Zn": 11, "Mg": 1}, "barrier_upwards_and_downwards_eV": {"r²SCAN+rVV10": [1.486, 1.489], "r²SCAN": [1.465, 1.468], "PBEsol": [1.448, 1.452], "LDA": [1.576, 1.58], "HSE06": [1.458, 1.461]}}], "in_r²SCAN+rVV10": {"lattice_Å": {"a": 3.229, "c": 5.188}, "shift_between_the_domains_as_a_share_of_the_pure_host's": 0.993, "wall's_area_in_the_cell_Å2": 100.5, "pure_host's_wall_energy_mJ_per_m2": 185, "bonds_and_charges": {"about": "An ion's neighbours are the counter-ions within 1.27 times the mean of its three shortest bonds.", "in_a_single_domain": {"Zn": {"ions_by_number_of_neighbours": {"4": 99}, "shortest_mean_longest_bond_Å": [1.96, 1.968, 1.98], "least_and_most_Bader_charge": [1.28, 1.29]}, "O": {"least_and_most_Bader_charge": [-1.49, -1.29]}, "Mg": {"ions_by_number_of_neighbours": {"4": 9}, "shortest_mean_longest_bond_Å": [1.953, 1.958, 1.966], "least_and_most_Bader_charge": [1.74, 1.74]}}, "within_2.9_Å_of_the_walls": {"Zn": {"ions_by_number_of_neighbours": {"4": 44}, "shortest_mean_longest_bond_Å": [1.942, 1.966, 2.039], "least_and_most_Bader_charge": [1.28, 1.29]}, "O": {"least_and_most_Bader_charge": [-1.4, -1.29]}, "Mg": {"ions_by_number_of_neighbours": {"4": 4}, "shortest_mean_longest_bond_Å": [1.94, 1.958, 1.996], "least_and_most_Bader_charge": [1.74, 1.74]}}}}, "gap_on_the_k-mesh,_which_misses_Γ,_in_a_single_domain_and_with_the_walls_eV": {"r²SCAN+rVV10": [2.14, 2.16], "HSE06": [3.38, 3.4]}, "structure_in_r²SCAN+rVV10": {"about": "The atoms within 2.9 Å of the plane where the domains were joined, in Å.", "cell": [[10.375, 0.0, 0.0], [0.0, 9.686, 0.0], [0.0, 1.614, 25.292]], "atoms": ["Zn -0.255 6.452 -1.877", "O 2.958 6.458 -1.903", "Zn -0.262 -0.012 -1.884", "O 2.952 0.003 -1.895", "Zn -0.263 3.240 -1.884", "O 2.953 3.220 -1.901", "Zn 4.935 6.451 -1.883", "O 8.144 6.452 -1.892", "Zn 4.930 -0.002 -1.873", "O 8.140 -0.001 -1.890", "Zn 4.932 3.230 -1.887", "O 8.138 3.229 -1.889", "Zn 2.367 8.069 -0.988", "O 0.341 8.068 -0.967", "Zn 2.342 1.614 -0.990", "O 0.308 1.614 -0.963", "Zn 2.374 4.841 -0.994", "O 0.350 4.842 -0.964", "Zn 7.558 8.070 -0.982", "O 5.527 8.067 -0.965", "Mg 7.557 1.613 -0.973", "O 5.562 1.615 -0.980", "Zn 7.544 4.842 -0.982", "O 5.511 4.840 -0.962", "Zn 0.380 8.070 0.995", "O 2.407 8.069 0.975", "Zn 0.375 1.614 1.003", "O 2.400 1.614 0.973", "Zn 0.409 4.841 0.998", "O 2.443 4.842 0.972", "Zn 5.570 8.070 0.997", "O 7.603 8.072 0.984", "Zn 5.576 1.611 0.987", "O 7.613 1.614 0.980", "Mg 5.570 4.842 0.991", "O 7.564 4.840 0.989", "Zn 3.008 9.685 1.873", "O -0.203 9.682 1.915", "Zn 3.014 3.216 1.892", "O -0.204 3.235 1.910", "Zn 3.014 6.466 1.897", "O -0.203 6.450 1.906", "Zn 8.194 9.689 1.908", "O 4.985 9.688 1.905", "Zn 8.193 3.230 1.898", "O 4.989 3.224 1.904", "Zn 8.196 6.449 1.888", "O 4.988 6.455 1.911"]}, "run_times": ["r²SCAN+rVV10 relaxation of the unit cell, with starts or steps proposed by the learned potential PET-MAD, and its Berry phases (4 atoms): 22 s on 8 vCPUs (AMD EPYC).", "r²SCAN+rVV10 relaxations and elastic bands of a clean wall in the DFT code, with starts or steps proposed by the learned potential PET-MAD (36 atoms): 310 s on 8 vCPUs (AMD EPYC).", "r²SCAN+rVV10 single points, with a search for lower electronic states (36 atoms): 49 s on 8 vCPUs (AMD EPYC).", "r²SCAN+rVV10 relaxations of the alloy's two single domains, in the DFT code, with starts or steps proposed by the learned potential PET-MAD (216 atoms): 470 s on 16 vCPUs (Intel Xeon).", "r²SCAN+rVV10 relaxations of the alloy with the wall at one place, in the DFT code, with starts or steps proposed by the learned potential PET-MAD, 5 runs (216 atoms): 204 to 260 s each on 16 vCPUs (AMD EPYC).", "r²SCAN+rVV10 elastic bands of one step of the wall, in the DFT code, with starts or steps proposed by the learned potential PET-MAD, 3 runs (216 atoms): 1,732 to 2,784 s each on 16 vCPUs (AMD EPYC).", "r²SCAN+rVV10 single points, with a search for lower electronic states (216 atoms): 844 s on 16 vCPUs (AMD EPYC).", "r²SCAN relaxation of the unit cell, with starts or steps proposed by the learned potential PET-MAD, and its Berry phases (4 atoms): 23 s on 8 vCPUs (AMD EPYC).", "r²SCAN single points, with a search for lower electronic states (216 atoms): 895 s on 16 vCPUs (Intel Xeon).", "PBEsol relaxation of the unit cell, with starts or steps proposed by the learned potential PET-MAD, and its Berry phases (4 atoms): 19 s on 8 vCPUs (AMD EPYC).", "PBEsol single points, with a search for lower electronic states (216 atoms): 508 s on 16 vCPUs (Intel Xeon).", "LDA relaxation of the unit cell, with starts or steps proposed by the learned potential PET-MAD, and its Berry phases (4 atoms): 22 s on 8 vCPUs (AMD EPYC).", "LDA single points, with a search for lower electronic states (216 atoms): 687 s on 16 vCPUs (AMD EPYC).", "HSE06 relaxation of the unit cell, with starts or steps proposed by the learned potential PET-MAD (4 atoms): 25 s on 8 vCPUs (AMD EPYC).", "HSE06 single points, with a search for lower electronic states (216 atoms): 226 s on one H200."]}